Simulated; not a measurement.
{"formula": "Ba4Mn3O7(BO3)", "space_group": "Amm2", "property": "magnetic ordering temperature, exchange couplings and magnons", "method": {"name": "r²SCAN+U (U = 1.7 eV on Mn) fit to collinear orders' energies, with a classical Monte Carlo", "program": "The DFT code and UppASD 6.0.2", "known_error": "On oxides and fluorides with a U it was mostly too low, and came within a quarter of the measured ordering temperature for 7 of 9 in our first test but only 1 of 11 in a second, where it gave 0.1 to 2 times the measured one, and it was far too high for a ferromagnetic iodide."}, "notes": ["The couplings are from the energies of collinear orders, with the relaxed crystal held. 23 runs were made, in cells of up to 36 atoms. The k-meshes have 20 to 40 points.", "The magnons are from linear spin-wave theory without anisotropy.", "The Curie–Weiss temperature is much rougher than an ordering temperature, and can have the wrong sign where couplings compete.", "A coupling's neighbours are the number of such pairs that an atom of its first site has, on average.", "With the same couplings, quantum spins S would have mean-field and Curie–Weiss temperatures (S + 1)/S times as large as these classical ones.", "With a U the couplings and magnons may still be too strong. Classical spins order too low, which can hide that in the temperature.", "An element's sites are numbered as they come in the structure.", "The remaining notes are on the crystal's structure and ground state.", "In our tests on oxides, the gap in r²SCAN with a U missed measured ones by 0.5 eV on average, and was about as often too wide as too narrow.", "r²SCAN+U can choose the wrong magnetic order, or give one to a crystal that really has none."], "caution": "Some of these results are doubtful; see the notes after them.", "structure": {"cell": {"a": 3.853, "b": 16.743, "c": 7.832}, "sites": [["Ba", "4d", 0, 0.1256, -0.001], ["Ba", "4d", 0, 0.1287, 0.5], ["Mn", "2b", 0.5, 0, 0.7552], ["Mn", "4e", 0.5, 0.2412, 0.7494], ["B", "2b", 0.5, 0, 0.2031], ["O", "2a", 0, 0, 0.7255], ["O", "2b", 0.5, 0, 0.025], ["O", "4d", 0, 0.2474, 0.249], ["O", "4e", 0.5, 0.0729, 0.2837], ["O", "4e", 0.5, 0.1158, 0.7454], ["O", "4e", 0.5, 0.2476, 0.9998]], "relaxed_in": "r²SCAN+U (U = 1.7 eV on Mn)", "starting_structure": "a guess, made by putting other elements into another crystal's structure, and relaxing or resizing it with learned potentials"}, "values": {"neel_temperature_K": 101, "mean_field_temperature_K": 229, "curie_weiss_temperature_K": 72, "model_keeps_the_order": true, "magnon_bandwidth_meV": 52, "fastest_magnon_speed_km_per_s": 5.3, "slowest_magnon_speed_km_per_s": 3.1, "mean_spins_with_what_they_induce_μB": {"Mn1": 4.0, "Mn2": 4.0}, "chief_couplings": [{"pair": "Mn1–Mn1", "distance_Å": 3.85, "neighbours": 2, "spins": "opposed", "J_meV": -8.7}, {"pair": "Mn2–Mn2", "distance_Å": 3.85, "neighbours": 2, "spins": "opposed", "J_meV": -5.9}, {"pair": "Mn2–Mn2", "distance_Å": 3.93, "neighbours": 2, "spins": "opposed", "J_meV": -4.3}, {"pair": "Mn1–Mn2", "distance_Å": 4.04, "neighbours": 2, "spins": "parallel", "J_meV": 28.5}]}, "ground_state": {"method": "r²SCAN+U", "program": "dft", "energy_above_hull_meV_per_atom": 9, "magnetic_order": "antiferromagnetic"}, "notes_on_the_results": {"notes": ["They are fitted to E = −Σ J e·e over pairs of unit vectors, so a positive J favours parallel spins. There are 7 couplings, out to 5.8 Å, which take in those of longer bonds. Of the couplings, 3 are too small to tell from none, and taken as none. The fit misses the energies by 2.3 meV per spin, where those energies span 57 meV per spin. So large a misfit could hide weak couplings that matter, so the results are rough.", "All of one atom's couplings add up to: Mn1 +74.4, Mn2 +48.9 meV. In such a sum each counts as positive where it favours this order. In the model, parallel spins lie 19 meV per spin above this order, with the structure held.", "In the model this order is stable against every small turn, so no spiral, canting or other order lies lower."]}, "run_times": {"this_property": ["r²SCAN+U single point, 17 runs (36 atoms, spin-polarised): from 13 s (3×3×3 k-mesh) to 27 s (24 k-points) on 16 vCPUs, summing to 6.0 min.", "r²SCAN+U single point, 6 runs (spin-polarised): from 27 s (18 atoms, 40 k-points) to 63 s (36 atoms, 20 k-points) on 4 vCPUs (AMD EPYC), summing to 4.0 min.", "UppASD, classical Heisenberg Monte Carlo temperature scan with the model's ground state and spin waves (6 spins and 14 couplings per cell, supercells of some thousands of spins): 19 s on 16 vCPUs (AMD EPYC).", "Together these used 1.9 vCPU-hours."]}}